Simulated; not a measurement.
{"formula": "Sr4Ga2Si5", "space_group": "P2/m", "property": "Bader charges", "method": {"name": "r²SCAN, with Bader's analysis of the density", "program": "our DFT code", "known_error": "In our tests on over 100 crystals, our DFT code's and VASP's mean charges of an element differed by 0.01 e in the median, and by about 0.3 e at most, in perchlorates, where our DFT code's match a calculation with all the electrons."}, "notes": ["Sites are numbered by element in the order of the structure's list, and are given only where an element's atoms differ by 0.05 e or more.", "A Bader charge is not an oxidation state: in a salt it's usually smaller, and in an alloy it also counts how the atoms share the space.", "Our own script averages the atoms' charges, and gives any maximum of the density on a bond between two like atoms of a non-metal or metalloid to those atoms.", "Electrons between the atoms, as in an electride, count as an atom's unless the density has a maximum there."], "structure": {"cell": {"a": 7.226, "b": 4.707, "c": 8.081, "beta": 94}, "sites": [["Sr", "2m", 0.2257, 0, 0.352], ["Sr", "2m", 0.2656, 0, 0.8675], ["Ga", "2n", 0.4196, 0.5, 0.6254], ["Si", "1b", 0, 0.5, 0], ["Si", "2n", 0.0851, 0.5, 0.6338], ["Si", "2n", 0.3986, 0.5, 0.1098]], "relaxed_in": "r²SCAN", "starting_structure": "a calculated one from the Alexandria database"}, "values": {"mean_charges_e": {"Sr": 1.35, "Ga": -0.5, "Si": -0.88}, "charges_of_unlike_sites_e": {"Sr1": 1.38, "Sr2": 1.32, "Si1": -0.7, "Si2": -0.92, "Si3": -0.93}, "mean_basin_volumes_Å3": {"Sr": 19.9, "Ga": 24.9, "Si": 29.0}}, "ground_state": {"method": "r²SCAN", "program": "our DFT code", "energy_above_hull_meV_per_atom": 114, "magnetic_order": "none"}, "run_times": {"this_property": ["Our DFT code, r²SCAN single point with Bader charges (11 atoms, 324 k-points): 11 s on 16 vCPUs (AMD EPYC)."]}}